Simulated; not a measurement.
{"formula": "BaLa2", "space_group": "I4/mmm", "property": "magnetic ground state among collinear orders", "method": {"name": "r²SCAN", "program": "dft", "known_error": "On metals with no moment on V to Ni or in an f shell in our tests, it told rightly whether a magnet has a net moment or is an antiferromagnet in 4 of 7, gave moments to 7 of 18 that have no magnetic order, and made weak magnets' moments several times too large. Its competing phases and elements may have used any of our builds. Put on one zero, their energies agreed within 0.13 meV per atom in nine of ten, but about one magnetic run in fifty ended in another state."}, "notes": ["The moments are spins alone, and a site's is that within a sphere whose radius is about 0.4 of its atom's shortest bond."], "caution": "Some of these results are doubtful; see the notes after them.", "values": {"magnetic_order": "antiferromagnetic", "kind_of_order_is_decided_in_this_method": true, "net_moment_μB_per_formula_unit": 0.0, "site_moments_μB": {"La": [0.01, -0.01]}, "list_of_orders": [{"order": "parallel spins", "energy_meV_per_magnetic_atom": 0}, {"order": "spins opposed in none of the La–La pairs at 3.63 Å and all at 6.50 Å", "energy_meV_per_magnetic_atom": 4.8}]}, "structure": {"cell": {"a": 3.915, "c": 17.91}, "sites": [["Ba", "2a", 0, 0, 0], ["La", "4e", 0, 0, 0.319]], "relaxed_in": "r²SCAN", "starting_structure": "a calculated one from the Alexandria database"}, "ground_state": {"method": "r²SCAN", "program": "dft", "energy_above_hull_meV_per_atom": null}, "notes_on_the_results": {"notes": ["By their coarse meshes of k-points, the list's energies can be several meV off.", "Spins are opposed in half of the La–La pairs at 3.71 Å and in half at 3.91 Å. Each spin is spread over several atoms or lies between them. The spin density's absolute value adds up to 1.98 μB per formula unit, and the moments within atomic spheres, without their signs, to 0.02. The state that counts as parallel spins has a net moment of 0.16 μB per formula unit, though part of that state's own spin density is opposed, so that its absolute value adds up to 1.56. DFT often gives a metal weak moments that the real one lacks, so this one's may not be real.", "This is the lowest state found from ten collinear starts. The list's distances and energies, per La, are from rougher runs with fewer k-points, on the structure relaxed from parallel spins. The order that ends lowest has half at 3.63 Å and none at 6.50 Å opposed. With the two compared states relaxed and with the full k-points, this state lies 11.8 meV per La below parallel spins. Most of the moment lies outside the spheres of the atoms that count as magnetic, so these energies aren't couplings between those atoms' spins. The list leaves out the starts that lost their opposed spins, or that were compared only on other k-points. On the structure relaxed from parallel spins, this order lies 6.0 meV per La below them with the full k-points, and 6.3 below them with a finer mesh.", "In its magnetic order, a distortion strains the crystal by up to 0.6% and shifts atoms by up to 0.01 Å, which is averaged out in the structure that is given."]}}